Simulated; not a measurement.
{"formula": "K4NpPu3O8", "space_group": "R-3m", "property": "magnetic ground state among collinear orders", "method": {"name": "r²SCAN", "program": "dft", "known_error": "On compounds of Ce, Yb and the actinides in our tests, it told rightly whether a magnet has a net moment or is an antiferromagnet in 29 of 41, and gave moments to 30 of 43 that have no magnetic order."}, "notes": ["The moments are spins alone, and a site's is that within a sphere whose radius is about 0.4 of its atom's shortest bond.", "A label such as O1 counts that element's sites, in the structure's order.", "A partly filled 5f shell has several states in r²SCAN, and a calculation can end in one that is up to 0.1 eV per atom above the lowest, with another gap and another ranking of the magnetic orders.", "The moments on neptunium and plutonium are the spins alone, without the orbital moment, which opposes the spin and is usually as large or larger. The real moments on neptunium and plutonium, and their order, may be quite different, or they may vanish. With five 5f electrons plutonium's real moment is about 1 μB at most, and with six it is zero, so a larger spin here doesn't mean a larger real moment.", "The fillings of the 5f orbitals in these states weren't compared, so some of the difference between them may not be a coupling of the spins.", "r²SCAN puts the filled 5f levels of neptunium and plutonium too high and the empty ones too low, so the real gap may be much wider than r²SCAN's, as it was by 1.5 to 2 eV in our tests of three dioxides."], "caution": "Some of these results are doubtful; see the notes after them.", "values": {"magnetic_order": "antiferromagnetic", "kind_of_order_is_decided_in_this_method": true, "net_moment_μB_per_formula_unit": 0.0, "site_moments_μB": {"Np": [3.32, -3.32], "Pu": [4.38, -4.38], "O1": [0.06, -0.06]}, "list_of_orders": [{"order": "spins opposed in 1/3 of the Np–Pu pairs at 3.59 Å and 2/3 at 6.54 Å", "energy_meV_per_magnetic_atom": -15.3}, {"order": "spins opposed in 1/3 of the Np–Pu pairs at 3.59 Å and 1/3 at 6.54 Å", "energy_meV_per_magnetic_atom": -13.0}, {"order": "the ground state's order (spins opposed in all of the Np–Pu pairs at 3.59 Å and none at 6.54 Å)", "energy_meV_per_magnetic_atom": -9.4}, {"order": "Np opposed to Pu (spins opposed in all of the Np–Pu pairs at 3.59 Å and all at 6.54 Å)", "energy_meV_per_magnetic_atom": -9.2}, {"order": "parallel spins", "energy_meV_per_magnetic_atom": 0}]}, "structure": {"cell": {"a": 7.189, "c": 18.634}, "sites": [["K", "3a", 0, 0, 0], ["K", "9e", 0.5, 0, 0], ["Np", "3b", 0, 0, 0.5], ["Pu", "9d", 0.5, 0, 0.5], ["O", "6c", 0, 0, 0.2308], ["O", "18h", 0.1675, 0.8325, 0.5635]], "relaxed_in": "r²SCAN", "starting_structure": "a calculated one from the Alexandria database"}, "ground_state": {"method": "r²SCAN", "program": "dft", "energy_above_hull_meV_per_atom": 25}, "notes_on_the_results": {"notes": ["By their coarse meshes of k-points, the list's energies can be several meV off.", "Spins are opposed in all of the Np–Pu pairs at 3.59 Å and in none of the Pu–Pu pairs at 3.59 Å.", "This is the lowest state found from nine collinear starts. The list's distances and energies, per Np or Pu atom, are from rougher runs with fewer k-points, on the structure relaxed from parallel spins. With the two compared states relaxed and with the full k-points, this state lies 50 meV per Np or Pu atom below parallel spins. The order that is lowest in the list ends 15.1 meV per Np or Pu atom above this one. The list leaves out further states, from −7.8 up.", "This order ends lower than in the list, after a relaxation that shifts atoms by up to 0.07 Å.", "Its bands and formation energy have no values with spin–orbit coupling, since the further runs for that didn't find the crystal's gap again, even without the coupling.", "The sizes of their spin moments in μB with the coupling, and in brackets without it, are: Np 3.17 (3.32), Pu 4.21 (4.38)."]}}